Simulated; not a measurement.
{"fragment": "SiH2I", "formula": "SiH2I", "face": "TiSi(210)", "about": "Part of a network of reactions for the thermal atomic layer deposition of TiSi on itself. The slab was cut from the crystal at rev-vdW-DF2's lattice (a = 6.520, b = 3.632, c = 4.994 Å), and is 8.2 Å thick, with its lowest 56% of atoms held and Si outermost. In rev-vdW-DF2 it had the lowest surface energy of 38 endings of 9 low-index faces that aren't polar, each in its smallest cell, at chemical potentials midway between those of the film's equilibria with its two neighbouring solids. In rev-vdW-DF2's tests of this slab with Cl, CO and an adatom, a finer k-mesh than the energies' moved an energy of adsorption by up to 0.005 eV (0.3%), a wider cell (where the site was the same) by 0.006 eV (0.4%), and more held layers by 0.03 eV (1.6%), where the percentages are of those energies' mean size.", "method": "Plane-wave PAW DFT. rev-vdW-DF2 made the structures and vibrations, from starts that learned potentials proposed, and r²SCAN+rVV10, optB88-vdW and RPBE are single points on those structures. optB88-vdW is close kin to rev-vdW-DF2, so their agreement shows little, and RPBE has no dispersion, so it binds large fragments too weakly. A star marks what is adsorbed. Each fragment is alone in its cell on a clean face, where a film that grows is crowded and rough. Energies are electronic, with no zero-point energy unless they say so. The slab is Ti32Si32, with its lowest 36 atoms held, in a cell of 0.97 nm² by 25 Å, with a dipole correction. Its k-mesh is 2×2 shifted for structures and 3×3 shifted for energies, which are extrapolated from a Gaussian smearing of 0.2 eV. Each energy had a search for lower electronic states. rev-vdW-DF2's also tested for a magnet, and the other methods have spin only where it found one. Free molecules and solids were relaxed in rev-vdW-DF2 too, in cells and meshes of their own, and each method has one cutoff for them and the slab. Atoms count as bonded within 1.22 times the sum of their covalent radii plus 0.1 Å, and hollows of different stacking aren't told apart. Wavenumbers are with the slab held still, so by the reduced mass the stretch of a bond to one of its atoms is too low, by up to about half where that atom is much the lighter.", "search": "The learned potential PET-MAD relaxed 40 starts, which were made by docking it at random sites. It then tried 16 changes to the lowest. Another learned potential relaxed 96 more starts. DFT relaxed 3 of the proposed structures.", "known_errors": ["Against 9 binding energies of H, O and small molecules on Ru, Rh and Ir, derived from measurements, the mean absolute error was 0.33 eV (29% of the mean size) in rev-vdW-DF2, 0.49 (43%) in r²SCAN+rVV10, 0.33 (29%) in optB88-vdW and 0.29 (25%) in RPBE. In rev-vdW-DF2, all of them were too strong. RPBE's error is mostly that of NH₃ and two alkanes, which it binds too weakly or not at all. In rev-vdW-DF2, 7 differences between them of over 0.2 eV (0.61 on average) were 25% off, and 100% had the right sign. So rev-vdW-DF2 missed our pass mark (0.2 eV and 25%, with differences under 50% off and 85% right in sign). Trends between faces are barely tested. No measured case had a halogen, a precursor or a large ligand, or was on Mo or a compound.", "A random 75 early fragments were searched again, about three times as hard and from another seed. In rev-vdW-DF2 that found a state over 0.1 eV lower (3% of a mean formation energy) in 6 of them, by at most 0.8 eV. The larger ones among them had had about 50 to 65 starts on PET-MAD, where later ones have 112."], "first_starts_that_became_something_else_on_PET-MAD": {"SiH2* + I*": 14}, "formation_energy_eV": {"reaction": "SiH4(g) + HI(g) → SiH2I* + 1.5 H2(g)", "rev-vdW-DF2": -2.16, "r²SCAN+rVV10": -2.15, "optB88-vdW": -2.11, "RPBE": -1.23, "range": "0.93 eV, 49% of their mean size (0.05 eV without RPBE)", "signs": "agree"}, "in_rev-vdW-DF2": {"bonded": "Si to 1 Si and 2 Ti; H to 1 Ti; I to 1 Ti", "bonds_to_the_slab_Å": {"Si1–Ti(s)": [2.5, 2.82], "Si1–Si(s)": [2.7], "H2–Ti(s)": [1.98], "I4–Ti(s)": [2.86]}, "own_bonds_Å": {"Si1–H2": 1.6, "Si1–H3": 1.5, "Si1–I4": 2.79}, "bader_charge_e": -0.62, "bader_charges_e": {"Si1": 1.11, "H2": -0.65, "H3": -0.62, "I4": -0.47}, "work_function_eV": {"clean": 4.59, "with_it": 4.8}, "d_band_centre_of_the_bonded_atoms_when_clean_eV": 1.03, "largest_move_of_a_slab_atom_Å": 0.21, "wavenumbers_cm-1": "36 54 87 150 177 265 454 610 652 1126 1583 2083", "poses_and_their_eV_above_it_on_the_structures_mesh": [["Si to 1 Si and 2 Ti; H to 1 Ti; I to 1 Ti", 0.0], ["Si to 1 Si and 2 Ti; H to 1 Ti; I to 2 Ti", 0.21]], "structure_Å": "Si1 0.00 0.00 1.46; H2 -0.55 -1.50 1.54; H3 0.71 0.03 2.78; I4 -2.33 1.14 2.47; Ti(s) 0.42 0.89 -0.84; Ti(s) -0.20 -2.20 -0.29; Si(s) 2.02 -1.00 -0.03; Ti(s) -2.45 2.14 -0.21"}, "doubts": ["Some of these results are doubtful; see the notes after them."], "notes_on_the_results": {"doubts": ["In DFT 1 of its 3 starts didn't stay whole, and the lowest of those became SiH2* + I*, so this minimum may be a high and short-lived one, whose energy is no guide to how strongly the face binds it."]}, "run_times": ["a search for a fragment's poses with the learned potential PET-MAD (68 atoms): 133 s on 16 vCPUs (AMD EPYC).", "relaxations with a learned potential, and not DFT (68 atoms): 16 s on one shared H100.", "rev-vdW-DF2 relaxation of a slab, 4 runs (64 to 68 atoms): 52 to 342 s each on 16 vCPUs (AMD EPYC, Intel Xeon).", "rev-vdW-DF2 single point on a slab, with a search for lower electronic states, 3 runs (64 to 68 atoms): 60 to 227 s each on 16 vCPUs (AMD EPYC, Intel Xeon).", "r²SCAN+rVV10 single point on a slab, with a search for lower electronic states, 2 runs (64 to 68 atoms): 78 to 346 s each on 16 vCPUs (AMD EPYC, Intel Xeon).", "optB88-vdW single point on a slab, with a search for lower electronic states, 2 runs (64 to 68 atoms): 29 to 72 s each on 16 vCPUs (AMD EPYC, Intel Xeon).", "RPBE single point on a slab, with a search for lower electronic states, 2 runs (64 to 68 atoms): 32 to 36 s each on 16 vCPUs (Intel Xeon).", "rev-vdW-DF2 force constants of an adsorbate by finite differences in the DFT code (68 atoms): 230 s on 16 vCPUs (AMD EPYC)."]}